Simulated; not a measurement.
{"formula": "Ag5BS4", "space_group": "Pmmn", "property": "band gap", "method": {"name": "HSE06, without phonons or spin–orbit coupling, but for the values that name the coupling", "program": "dft", "known_error": "In our tests on 80 compounds of Cu or Ag, HSE06 missed the measured gap by 0.35 eV on average, and was usually too narrow."}, "notes": ["The change that spin–orbit coupling makes to the gap is from HSE06 made self-consistent with it.", "The remaining notes are on the crystal's structure and ground state.", "r²SCAN puts Cu's and Ag's filled d levels too high, so such a compound's gap is typically 0.6 to 1.1 eV too narrow, and can close."], "values": {"band_gap_eV": 0.43, "gap_type": "direct", "valence_top_at": "Γ", "conduction_bottom_at": "Γ", "least_direct_gap_eV": 0.43, "band_gap_with_spin_orbit_eV": 0.43, "least_direct_gap_with_spin_orbit_eV": 0.43}, "structure": {"origin_choice": 2, "cell": {"a": 7.204, "b": 9.196, "c": 5.579}, "sites": [["Ag", "2a", 0.25, 0.25, 0.0794], ["Ag", "8g", 0.0472, 0.0813, 0.7173], ["B", "2b", 0.25, 0.75, 0.7939], ["S", "4e", 0.25, 0.578, 0.9928], ["S", "4f", 0.5167, 0.25, 0.3828]], "relaxed_in": "r²SCAN", "starting_structure": "a calculated one from the Alexandria database"}, "ground_state": {"method": "r²SCAN", "program": "dft", "energy_above_hull_meV_per_atom": 26, "band_gap_eV": 0.0, "magnetic_order": "none"}, "run_times": {"this_property": ["HSE06 single point with band energies, 6 runs (20 atoms): from 22 s (12 k-points, bands at 5 k-points) to 55 s (54 k-points, bands at 8 k-points) on 16 vCPUs (AMD EPYC), summing to 3.9 min.", "HSE06 single point, 3 runs (20 atoms): from 12 s (12 k-points) to 42 s (36 k-points) on 16 vCPUs (AMD EPYC), summing to 96 s.", "r²SCAN+SOC single point with band energies (20 atoms, 72 k-points, with a search for the band edges over many further k-points): 25 s on 16 vCPUs (AMD EPYC).", "HSE06+SOC single point with band energies, 2 runs (20 atoms, 36 k-points): 6.3 min (bands at 2 k-points) and 7.2 min (bands at 5 k-points) on 16 vCPUs (AMD EPYC).", "Together these used 5.2 vCPU-hours."]}}